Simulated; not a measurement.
{"formula": "CaZrO3", "space_group": "Pnma", "property": "a first look at the mean thermal expansion and, from orthorhombic up, each axis's", "method": {"name": "quasi-harmonic phonons in a learned potential, starting from the crystal as relaxed in r²SCAN", "program": "the learned potential PET-MAD", "settings": {"potential": "PET-MAD"}, "run_in": "PET-MAD", "by_quantity": ["bulk modulus: PET-MAD, Reuss's bound at 300 K, on a structure that the potential relaxed and DFT didn't", "Grüneisen parameter: PET-MAD, quasi-harmonic to first order, on a structure that the potential relaxed and DFT didn't, at 300 K", "heat capacity: PET-MAD, quasi-harmonic to first order, at constant pressure, on a structure that the potential relaxed and DFT didn't, at 300 K", "linear thermal expansion: PET-MAD, quasi-harmonic to first order, on a structure that the potential relaxed and DFT didn't, at 300 K; a mean over directions", "mean linear thermal expansion: PET-MAD, quasi-harmonic to first order, on a structure that the potential relaxed and DFT didn't; a mean over directions"], "in_general": "The potential, not DFT, relaxes the crystal, whose phonons are calculated with it pulled and pushed. Grüneisen's relation gives the expansion, at the volume of 0 K. A potential's phonons can change erratically with strain. Which axis expands most is often wrong. The potential gives the forces and stresses. Our own scripts relax the crystal and take its compliance and force constants by finite differences, phonopy interpolates those, and the scripts sum over the modes.", "caveats": ["The phonons are on a dense mesh, with the crystal pulled and pushed a little. The axes are those of its cell in Pnma, with a = 5.77, b = 8.01 and c = 5.58 Å. The values along them are very unsure: the length of our pulls alone can part two equivalent directions by 10 × 10⁻⁶/K, as it did when hcp Zr was treated as orthorhombic. It leaves out electrons, spins, defects, melting and other changes of phase, and any anharmonicity beyond the modes' shift with strain.", "This first-order formula was chosen here over the full quasi-harmonic one because it matched measured expansions better, and this crystal may have been among those compared."]}, "structure": {"cell": {"a": 5.771, "b": 8.013, "c": 5.579}, "sites": [["Ca", "4c", 0.0516, 0.25, 0.4862], ["Zr", "4a", 0, 0, 0], ["O", "4c", 0.4583, 0.25, 0.6078], ["O", "8d", 0.2002, 0.5573, 0.6975]], "relaxed_in": "r²SCAN", "starting_structure": "a measured one from the Crystallography Open Database"}, "values": {"mean_linear_thermal_expansion_at_300_K_by_a_learned_potential_in_10⁻⁶/K": 8.3, "mean_linear_thermal_expansion_from_300_to_1000_K_by_a_learned_potential_in_10⁻⁶/K": 9.5, "mean_Grüneisen_parameter_at_300_K_by_a_learned_potential": 1.5, "thermal_pressure_coefficient_at_300_K_by_a_learned_potential_in_MPa/K": 3.85, "Reuss_bulk_modulus_at_300_K_by_a_learned_potential_in_GPa": "153.0 (and 158.8 at 0 K without vibrations)", "heat_capacity_at_constant_pressure_at_300_K_by_a_learned_potential_in_J/(K·mol_of_atoms)": 20.3, "thermal_expansion_along_a_at_300_K_by_a_learned_potential_in_10⁻⁶/K": 2.2, "thermal_expansion_along_b_at_300_K_by_a_learned_potential_in_10⁻⁶/K": 9.7, "thermal_expansion_along_c_at_300_K_by_a_learned_potential_in_10⁻⁶/K": 12.9}, "notes_on_the_results": {"notes": ["Thermal expansion, quasi-harmonic to first order, in the learned potential PET-MAD, which learned r²SCAN. The potential itself relaxed the crystal, to 12.89 Å³ per atom, and every value here is for that structure, which DFT didn't relax. The phonons are on a dense mesh, with the crystal pulled and pushed a little. The axes are those of its cell in Pnma, with a = 5.77, b = 8.01 and c = 5.58 Å. The values along them are very unsure: the length of our pulls alone can part two equivalent directions by 10 × 10⁻⁶/K, as it did when hcp Zr was treated as orthorhombic. It leaves out electrons, spins, defects, melting and other changes of phase, and any anharmonicity beyond the modes' shift with strain.", "At 300 K the mean linear coefficient is 8.3 × 10⁻⁶/K: 2.2 along a, 9.7 along b and 12.9 along c. The mean coefficient is 3.5 at 100 K, 6.7 at 200 K, 9.0 at 400 K, 9.4 at 500 K, 9.8 at 700 K, 10.0 at 1000 K and 10.1 at 1300 K, and averages 9.5 from 300 to 1000 K. The modes and the stiffness are kept as at 0 K, so a real crystal's coefficient usually rises further when hot.", "At 300 K the coefficient is the mean Grüneisen parameter, 1.50, times the heat capacity, 2.57 J/(K cm³), over three times the bulk modulus, 155.1 GPa by Reuss's bound, all at the volume that zero-point motion gives at 0 K. The first two multiply to the thermal pressure coefficient, by which the pressure rises at fixed volume: 3.85 MPa/K.", "The lowest third of the modes, at 150 cm⁻¹ on average and with 36% of their kinetic energy on Ca, have a Grüneisen parameter of 1.48, and add 3.2 × 10⁻⁶/K to the mean coefficient. For the middle third (297 cm⁻¹, 56% on O) those are 1.57 and 3.0, and for the highest (520 cm⁻¹, 93% on O) 1.43 and 2.0.", "If the cell were held, the thermal pressure would grow by 2.90 along a, 4.04 along b and 4.44 along c, in MPa/K. The compliances that turn that into strain, at the volume of 0 K, are S₁₁ = 4.19, S₂₂ = 4.00, S₃₃ = 4.81, S₁₂ = −0.75, S₁₃ = −1.56 and S₂₃ = −0.97 per TPa.", "Zero-point motion changes the static crystal's volume by +0.69%, and warming to 300 K by a further +0.43%. That takes the bulk modulus from the static crystal's 158.8 GPa to 153.0. The heat capacity at 300 K is 20.1 J/(K·mol of atoms) at constant volume, and 20.3 at constant pressure."]}, "run_times": {"this_calculation": ["The learned potential PET-MAD, relaxation (20 atoms): 10 s on 4 vCPUs (Intel Xeon).", "The learned potential PET-MAD, relaxation, and quasi-harmonic phonons in supercells (20-atom unit cell): 4.8 min on 4 vCPUs (Intel Xeon).", "Together these used 20 vCPU-minutes."]}}